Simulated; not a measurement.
{"property": "core-level binding energies and their shifts (XPS)", "surface": "bare AlN(10-10)", "species": "TaCl5 (tantalum pentachloride), after a reaction on the surface. It is split into Cl4Ta (bonded to the surface's Al and N) and Cl (bonded to the surface's Al). Within the adsorbate 1 Ta–Cl bond opened. Within the slab 1 Al–N bond opened and 1 Al–N bond formed.", "structure_from": "r²SCAN+rVV10 in our DFT code relaxed it, after a search with a learned potential. That search was for the whole adsorbate and met this product on the way, so other products may lie lower, and the barrier to it wasn't calculated. In that functional it lies at -5.93 eV from the clean slab and the free adsorbate.", "series": ["Core levels of the products of the adsorption of compounds of Ta on bare AlN(10-10), changing the ligands", "Core levels of the products of the adsorption of the compounds MCl5 on bare AlN(10-10), changing the central atom M", "Core levels of the products of the adsorption of TaCl5 on the bare nonpolar faces of hexagonal semiconductors, changing the compound"], "slab": "The slab was cut from the bulk crystal, with 4 bilayers and a bare, relaxed back. The lowest 2 are held. Here its cell has 48 Al, 48 N, Ta and 5 Cl in all, on 0.93 nm², which makes 1.08 of the added species per nm².", "definition": "A binding energy is the energy that takes one electron out of that atom's core shell, with the other electrons relaxed and the nuclei held, as in the main line of an X-ray photoelectron spectrum (XPS). It counts from the clean face's vacuum level, with the substrate's own lines held where they are on the clean face, as spectra are aligned in practice. A measured spectrum counts from the sample's Fermi level, and so lies several eV lower, so it's the distances between the lines here, the substrate's included, that compare with one. A shift is this line less the other, so that a positive one is a higher binding energy. Its initial-state part is the change in the depth of the shell's Kohn–Sham level without a hole, and its final-state part is the rest, which is negative where the hole is better screened. Satellites, multiplets and vibrations are left out.", "method": "Plane-wave PAW DFT in VASP 6.6.1, in r²SCAN, HSE06 and PBEsol, all on that one structure, with a cutoff of 450 eV, real-space projectors, Gaussian smearing of 0.05 eV, the Γ point, and the Coulomb kernel cut off across the vacuum. The PAW files are Al_GW, N_GW, Ta_pv and Cl_GW. Each energy is the difference of two self-consistent total energies, with and without the hole (ΔSCF). The hole is spherical and has no spin, and the rest of the core is frozen. The runs have no spin. The electron leaves the slab. Our own classical correction turns the thin slab, with a hole in every cell, into a thick solid with one hole. It treats the hole as a charge in a layered dielectric (after Komsa and Pasquarello, Phys. Rev. Lett. 110, 095505, 2013), whose permittivity is the slab's own answer to a field in r²SCAN. With a hole the bands' fillings are held, with few or no empty bands, so VASP's warnings of too few bands and of their order are expected. The energy is minimised until a step gains under 3 meV, or for at most 16 steps (twice, if those still gain over 30), in PBEsol from the ground state's orbitals, and then in each other functional from the last one's. That aims at the state which grows out of the ground state, though where the hole pulls an empty level down, electrons can drift into it. Charges are Bader's, from critic2, and count the hole's own. They're only a rough guide to a shift, since a hole makes its atom's basin swell, and the border between two atoms of one element moves easily. So a species' gain of Bader electrons overstates what the hole draws from the slab, most of all where its atom is bonded to the surface. A bond here is a distance within about 0.4 Å of the sum of two covalent radii.", "scale": "The calculation gives only differences, so each functional is made to match one measured line of each element, which no shift depends on: Ta 4f7/2 at 21.6 eV from the Fermi level in tantalum (as given by the X-Ray Data Booklet), with HSE06 made to match r²SCAN on TaCl5 gas instead; Cl 2p3/2 at 207.39 eV in HCl gas (as given by Beach, 1985); Al 2p3/2 at 72.7 eV from the Fermi level in aluminium (as given by Preobrajenski et al., 2021), with HSE06 made to match r²SCAN on AlCl3 gas instead; N 1s at 405.52 eV in NH3 gas (as given by Jana and Herbert, 2023). ", "known_errors": "Our lab check was on OH, water and small molecules on oxides, half of them on TiO₂. r²SCAN missed 14 measured shifts between two lines of one element in one sample by 0.30 eV on average, or 11% of their mean size (HSE06 by 0.31 eV and PBEsol by 0.29 eV), and by 1.1 at most, and had the right sign in 14 of the 14 of 0.2 eV or more. It missed 4 distances between lines of unlike elements by 0.34 eV on average, or 0.16% (HSE06 by 0.26 eV and PBEsol by 0.53 eV), and by 0.5 at most. That met our own marks. It had no case like this one, with such a species on this sort of substrate, so these values' errors may be larger. A transition metal's own line in a compound is less sure: r²SCAN missed 6 measured shifts of Ti, Cr, Fe and Co between gases by 0.45 eV on average, or 18% (HSE06 by 0.30 eV). The scale of Ta and Al is set in a metallic crystal, and carries over to other materials less well. On such scales r²SCAN's binding energies of gases were off from measurements by -0.1 to +0.1 eV for Sn, -1.2 to -0.3 eV for Ti, -1.1 to -0.3 eV for Cr, +0.3 to +0.4 eV for Fe and +0.2 to +0.9 eV for Co (at most 0.3%), and no other element was tested. A distance between such a line and another element's has that error too, and shifts between like compounds should be surer. On the molecules by which we chose the PAW files, r²SCAN's shifts differed on average from those of all-electron PySCF, whose whole core relaxes, by 0.19 eV for Ta (6%; 3 molecules; 0.07 eV in the final-state part alone), 0.09 eV for Cl (3%; 7 molecules; 0.03 eV in the final-state part alone), 0.15 eV for Al (6%; 6 molecules; 0.09 eV in the final-state part alone) and 0.04 eV for N (1%; 8 molecules; 0.02 eV in the final-state part alone). In tests on a few insulators and semiconductors, a line moved by 0.03 eV on average and 0.16 at most with the holes twice as far apart, at the same coverage (21 holes, in PBEsol); by 0.03 eV on average and 0.10 at most with a thicker slab (9 holes, in PBEsol); by 0.01 eV on average and 0.08 at most with a finer k-mesh (15 holes, in PBEsol); by 0.03 eV on average and 0.13 at most with a cutoff of 600 eV and exact projectors (9 holes, in r²SCAN). Between our thin slabs of one compound, the distance of the substrate's own lines from each other varies by up to about 0.4 eV (0.7 in SrTiO₃). No shift of a surface species from a free molecule was checked against measurements, and such a one also has the error of the face's vacuum level. The lines are for this coverage, and include the field of the species in the other cells. In three PBEsol tests outside metals, a quarter of the coverage moved a line by 0.14 to 0.37 eV, or 14 to 27% of the species' change to the vacuum level. A line also depends on its structure: bonds 0.02 Å shorter moved one molecule's Hf 4f by 0.22 eV.", "substrate": {"about": "Its own lines are of a hole on one atom near the clean slab's middle, which is only 4 Å under its outermost atoms, moved by their initial-state shifts to the mean of that element's atoms there.", "binding_energy_eV": {"Al 2p3/2": {"r²SCAN": 77.53, "HSE06": 77.4, "PBEsol": 77.48}, "N 1s": {"r²SCAN": 401.11, "HSE06": 401.12, "PBEsol": 401.35}}, "electronic_permittivity_in_the_slab's_middle_in_r²SCAN": 4.3, "change_of_the_vacuum_level_from_the_clean_face's_in_r²SCAN_eV": 0.97}, "lines": [{"line": "Ta 4f7/2", "atom": "Ta1", "which_is": "Ta in Cl4Ta, bonded to 4 Cl, and to 2 N of the surface", "atoms_like_it_with_itself": 1, "bond_lengths_ang": {"Cl": [2.33, 2.57, 2.63, 2.64], "surface N": [1.86, 2.07]}, "height_over_the_clean_face's_outermost_heavy_atom_ang": 1.6, "binding_energy_eV": {"r²SCAN": 30.83, "HSE06": 30.77, "PBEsol": 30.34}, "shifts": [{"from": "free TaCl5's Ta bonded to 5 Cl", "eV": {"r²SCAN": -3.02, "HSE06": -3.08, "PBEsol": -2.91}, "initial-state_part_in_r²SCAN_eV": -1.49, "final-state_part_in_r²SCAN_eV": -1.53}], "in_r²SCAN": {"bader_charge_without_and_with_the_hole_e": [2.43, 2.13], "species'_gain_of_bader_electrons_with_the_hole": 0.74, "correction_for_the_hole's_images_already_included_eV": 3.55}}, {"line": "Cl 2p3/2", "atom": "Cl2", "which_is": "Cl, bonded to 2 Al of the surface", "atoms_like_it_with_itself": 1, "bond_lengths_ang": {"surface Al": [2.31, 2.56]}, "height_over_the_clean_face's_outermost_heavy_atom_ang": 1.9, "binding_energy_eV": {"r²SCAN": 203.59, "HSE06": 203.5, "PBEsol": 203.63}, "shifts": [{"from": "free TaCl5's Cl bonded to Ta (the mean of 5 such atoms, at 205.97 eV in r²SCAN, which lie from 205.54 to 206.26)", "eV": {"r²SCAN": -2.38, "HSE06": -2.5, "PBEsol": -2.34}, "initial-state_part_in_r²SCAN_eV": -1.45, "final-state_part_in_r²SCAN_eV": -0.93}], "in_r²SCAN": {"bader_charge_without_and_with_the_hole_e": [-0.83, -0.05], "species'_gain_of_bader_electrons_with_the_hole": 0.14, "correction_for_the_hole's_images_already_included_eV": 3.6}}, {"line": "Cl 2p3/2", "atom": "Cl3", "which_is": "Cl in Cl4Ta, bonded to Ta, and to Al of the surface", "atoms_like_it_with_itself": 3, "bond_lengths_ang": {"Ta": [2.64], "surface Al": [2.19]}, "height_over_the_clean_face's_outermost_heavy_atom_ang": 2.1, "binding_energy_eV": {"r²SCAN": 204.58, "HSE06": 204.56, "PBEsol": 204.6}, "shifts": [{"from": "free TaCl5's Cl bonded to Ta (the mean of 5 such atoms, at 205.97 eV in r²SCAN, which lie from 205.54 to 206.26)", "eV": {"r²SCAN": -1.38, "HSE06": -1.44, "PBEsol": -1.36}, "initial-state_part_in_r²SCAN_eV": -0.4, "final-state_part_in_r²SCAN_eV": -0.98}], "in_r²SCAN": {"bader_charge_without_and_with_the_hole_e": [-0.74, -0.03], "species'_gain_of_bader_electrons_with_the_hole": 0.21, "range_of_the_like_atoms'_initial-state_shifts_from_this_one_eV": [-0.13, 0.0], "correction_for_the_hole's_images_already_included_eV": 3.63}}, {"line": "Cl 2p3/2", "atom": "Cl4", "which_is": "Cl in Cl4Ta, bonded to Ta", "atoms_like_it_with_itself": 1, "bond_lengths_ang": {"Ta": [2.33]}, "height_over_the_clean_face's_outermost_heavy_atom_ang": 3.8, "binding_energy_eV": {"r²SCAN": 203.43, "HSE06": 203.42, "PBEsol": 203.52}, "shifts": [{"from": "free TaCl5's Cl bonded to Ta (the mean of 5 such atoms, at 205.97 eV in r²SCAN, which lie from 205.54 to 206.26)", "eV": {"r²SCAN": -2.53, "HSE06": -2.58, "PBEsol": -2.44}, "initial-state_part_in_r²SCAN_eV": -1.37, "final-state_part_in_r²SCAN_eV": -1.16}], "in_r²SCAN": {"bader_charge_without_and_with_the_hole_e": [-0.55, 0.1], "species'_gain_of_bader_electrons_with_the_hole": 0.37, "correction_for_the_hole's_images_already_included_eV": 3.86}}, {"line": "Al 2p3/2", "atom": "Al5", "which_is": "surface Al bonded to 3 N, and to Cl of the species", "atoms_like_it_with_itself": 5, "bond_lengths_ang": {"N": [1.85, 1.86, 1.9], "species Cl": [2.19]}, "height_over_the_clean_face's_outermost_heavy_atom_ang": 0.1, "binding_energy_eV": {"r²SCAN": 78.63, "HSE06": 78.53, "PBEsol": 78.5}, "shifts": [{"from": "the substrate's own line", "eV": {"r²SCAN": 1.1, "HSE06": 1.13, "PBEsol": 1.02}, "initial-state_part_in_r²SCAN_eV": 1.0, "final-state_part_in_r²SCAN_eV": 0.1}], "in_r²SCAN": {"bader_charge_without_and_with_the_hole_e": [2.4, 2.65], "range_of_the_like_atoms'_initial-state_shifts_from_this_one_eV": [-0.68, 0.14], "correction_for_the_hole's_images_already_included_eV": 3.45}}, {"line": "N 1s", "atom": "N6", "which_is": "surface N bonded to 3 Al, and to Ta of the species", "atoms_like_it_with_itself": 1, "bond_lengths_ang": {"Al": [1.9, 1.95, 1.97], "species Ta": [2.07]}, "height_over_the_clean_face's_outermost_heavy_atom_ang": 0.1, "binding_energy_eV": {"r²SCAN": 401.59, "HSE06": 401.65, "PBEsol": 401.82}, "shifts": [{"from": "the substrate's own line", "eV": {"r²SCAN": 0.49, "HSE06": 0.53, "PBEsol": 0.46}, "initial-state_part_in_r²SCAN_eV": 0.78, "final-state_part_in_r²SCAN_eV": -0.29}], "in_r²SCAN": {"bader_charge_without_and_with_the_hole_e": [-2.09, -1.64], "correction_for_the_hole's_images_already_included_eV": 3.5}}, {"line": "N 1s", "atom": "N7", "which_is": "surface N bonded to 2 Al, and to Ta of the species", "atoms_like_it_with_itself": 1, "bond_lengths_ang": {"Al": [1.91, 1.99], "species Ta": [1.86]}, "height_over_the_clean_face's_outermost_heavy_atom_ang": 0.3, "binding_energy_eV": {"r²SCAN": 401.73, "HSE06": 401.79, "PBEsol": 401.93}, "shifts": [{"from": "the substrate's own line", "eV": {"r²SCAN": 0.62, "HSE06": 0.67, "PBEsol": 0.58}, "initial-state_part_in_r²SCAN_eV": 1.06, "final-state_part_in_r²SCAN_eV": -0.44}], "in_r²SCAN": {"bader_charge_without_and_with_the_hole_e": [-1.74, -1.42], "correction_for_the_hole's_images_already_included_eV": 3.54}}, {"line": "N 1s", "atom": "N8", "which_is": "surface N bonded to 4 Al", "atoms_like_it_with_itself": 1, "bond_lengths_ang": {"Al": [1.87, 1.89, 1.89, 1.9]}, "height_over_the_clean_face's_outermost_heavy_atom_ang": -0.1, "binding_energy_eV": {"r²SCAN": 400.98, "HSE06": 400.99, "PBEsol": 401.23}, "shifts": [{"from": "the substrate's own line", "eV": {"r²SCAN": -0.13, "HSE06": -0.13, "PBEsol": -0.13}, "initial-state_part_in_r²SCAN_eV": -0.25, "final-state_part_in_r²SCAN_eV": 0.12}], "in_r²SCAN": {"bader_charge_without_and_with_the_hole_e": [-2.38, -1.75], "correction_for_the_hole's_images_already_included_eV": 3.42}}], "agreement_of_the_functionals": {"shifts_whose_sign_they_agree_on": 8, "shifts_whose_sign_they_disagree_on": 0, "their_mean_span": "0.10 eV, or 7% of the shifts' mean size"}, "clean_face's_top_atoms'_binding_energies_in_r²SCAN_eV": ["N bonded to 3 Al, 0.0 Å deep: 400.17", "Al bonded to 3 N, 0.2 Å deep: 78.31", "Al bonded to 4 N, 0.8 Å deep: 77.14", "N bonded to 4 Al, 0.8 Å deep: 401.69"], "structure": {"about": "In Å, with z along the outward normal. The atoms with lines are numbered, and the rest of the species and the slab's nearest atoms follow.", "cell_ang": [[10.556, 0.0, 0.0], [-4.685, 8.773, 0.0], [0.0, 0.0, 23.0]], "atoms": ["Ta1 0.00 0.00 0.00", "Cl2 1.07 3.95 0.37", "Cl3 2.36 -1.05 0.54", "Cl4 0.31 0.67 2.21", "Al5 2.65 -1.79 -1.49", "N6 -1.27 -0.67 -1.49", "N7 0.96 0.95 -1.28", "N8 -1.14 5.31 -1.69", "Cl -2.04 1.50 0.46", "Cl -0.45 -2.50 0.66", "N 3.88 -0.77 -2.42", "N 1.09 -2.24 -2.39", "Al -0.20 3.70 -1.55", "Al -2.77 4.78 -2.48", "Al 0.21 6.38 -2.48", "Al -0.44 0.68 -2.54", "Al -0.55 -2.47 -1.57", "Al -3.05 -0.94 -2.29", "Al 2.31 2.01 -2.28", "Al -2.94 2.12 -1.57", "Al 2.44 4.94 -1.55", "N -1.27 2.35 -2.43", "N 1.43 3.68 -2.49", "N 0.33 5.87 -4.28", "N -2.45 4.42 -4.29", "N -0.08 0.03 -4.22", "N -3.94 0.73 -2.34", "N -1.71 -3.67 -2.33", "N 1.75 6.58 -1.56", "N -2.80 -1.42 -4.16", "N -3.84 3.65 -1.58", "N 3.98 2.14 -1.56", "Al 0.82 -1.66 -4.18", "Al 3.52 -0.19 -4.20"]}, "run_times": ["the ground state of a slab in VASP, in PBEsol and then r²SCAN and then HSE06, with its answer to a field (102 atoms): 556 s on 16 vCPUs (Intel Xeon).", "a core hole of a slab in VASP, in PBEsol and then r²SCAN and then HSE06, 8 runs (102 atoms): 327 to 529 s each on 16 vCPUs (AMD EPYC, Intel Xeon)."]}